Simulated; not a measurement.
{"step": "Ir(CH2CHCHCH2)(Cp)* + H* → Ir(CH2CHCHCH2)* + CpH*", "abbreviations": {"CpH": "cyclopentadiene, C5H6", "Cp": "cyclopentadienyl, C5H5"}, "face": "Ir(100)", "about": "Part of a network of reactions for the thermal atomic layer deposition of Ir on itself. The slab was cut from the crystal at rev-vdW-DF2's lattice (a = 3.859 Å), and is 7.7 Å thick, with its lowest 60% of atoms held. In rev-vdW-DF2 its surface energy is 22% above that of the lowest face that was tried, (111). In rev-vdW-DF2's tests of this slab with Cl, CO and an adatom, a finer k-mesh than the energies' moved an energy of adsorption by up to 0.009 eV (0.5%), a wider cell (where the site was the same) by 0.02 eV (0.9%), and more held layers by 0.06 eV (3.3%), where the percentages are of those energies' mean size. This face is as it was cut. A real clean Ir(100) takes on a denser, nearly hexagonal top layer, which many adsorbates undo, and which wasn't calculated.", "method": "Plane-wave PAW DFT in our DFT code. rev-vdW-DF2 made the structures and vibrations, from starts that learned potentials proposed, and r²SCAN+rVV10, optB88-vdW and RPBE are single points on those structures. optB88-vdW is close kin to rev-vdW-DF2, so their agreement shows little, and RPBE has no dispersion, so it binds large fragments too weakly. A star marks what is adsorbed. Each fragment is alone in its cell on a clean face, where a film that grows is crowded and rough. Energies are electronic, with no zero-point energy unless they say so. The slab is Ir125, with its lowest 75 atoms held, in a cell of 1.86 nm² by 27.5 Å, with a dipole correction. Its k-mesh is 2×2 shifted for structures and 3×3 shifted for energies, which are extrapolated from a Gaussian smearing of 0.2 eV. Each energy had a search for lower electronic states. rev-vdW-DF2's also tested for a magnet, and the other methods have spin only where it found one. Wavenumbers are with the slab held still, so by the reduced mass the stretch of a bond to one of its atoms is too low, by up to about half where that atom is much the lighter. Reactants and products are each at their lowest found, and apart, from runs that aren't among those timed here. For a metal complex that any cycle doses, a whole silane, H2, O2, O3 and N2O, that is only among the forms in which it lands from the gas. Atoms count as bonded within 1.22 times the sum of their covalent radii plus 0.1 Å, and hollows of different stacking aren't told apart.", "search": "The learned potential PET-MAD began 64 scans, and refined the lowest. Another learned potential climbed from 32 copies of the lowest tops. DFT tried 4 of the lowest paths, and a lower one may exist. Moves between sites and conformers are taken to be faster than the step. One calculator jumped between all these structures, which is the likely cause of any warning on its trajectory's energy.", "known_errors": ["Against 15 barriers of small molecules on Ru, Rh, Ir and NiAl, derived from measurements (three are those of functionals that match molecular beams, one of them RPBE), the mean absolute error was 0.41 eV (46% of the mean size) in rev-vdW-DF2, 0.50 (55%) in r²SCAN+rVV10, 0.35 (39%) in optB88-vdW and 0.16 (18%) in RPBE. On average rev-vdW-DF2 put the 7 from the gas 0.56 eV (77%) too low, the 5 splittings on the surface 0.29 eV (31%) too low and the 3 recombinations 0.28 eV (22%) too high. In rev-vdW-DF2, 29 differences between them of over 0.2 eV (0.87 on average) were 58% off, and 86% had the right sign. So rev-vdW-DF2 missed our pass mark (0.2 eV and 25%, with differences under 50% off and 85% right in sign). RPBE met it. Trends between faces are barely tested. No measured case had a halogen, a precursor or a large ligand, or was on Mo or a silicide.", "In all 26 whole reactions that were checked against tabulated enthalpies (of metal halides, carbonyls and RuO₄), all four methods put the way from the gaseous precursor to the film too far uphill, by a mean 1.6 to 1.9 eV a molecule (47% to 57% of the mean size). Their spread doesn't show this error, and how it's shared among the steps is unknown.", "A random 162 steps were searched again on PET-MAD alone, about three times as hard and from another seed. In rev-vdW-DF2 its top was over 0.1 eV lower (about 14% of a typical barrier) in 24, and that much higher in 11. Only 10 of the lower ones were converged saddles that lead to the products, and those were at most 0.5 eV lower.", "As a test of the program alone, VASP made r²SCAN+rVV10 single points on the same structures for 1099 steps of smaller fragments without spin. Its barriers differed from our DFT code's by a mean 0.004 eV (0.6% of their mean size), and by at most 0.03."], "outcome": "On the lowest proposed path DFT couldn't converge this step's saddle, so the barrier is only an estimate, which may be too high or too low. The top is no stationary point: DFT relaxed it with its reacting coordinates held where PET-MAD's path was highest, and with springs on any other bond within the adsorbate that was about to part. Its distances from the slab were held too, as a first relaxation slid away from that point or was otherwise unsound. ", "reaction_energy_eV": {"rev-vdW-DF2": -3.72, "r²SCAN+rVV10": -3.86, "optB88-vdW": -3.74, "RPBE": -3.02, "range": "0.84 eV, 23% of their mean size (0.14 eV without RPBE)", "signs": "agree"}, "in_rev-vdW-DF2": {"apart": {"Ir(CH2CHCHCH2)(Cp)*": "C to 1 Ir (×5)", "H*": "H to 2 Ir", "Ir(CH2CHCHCH2)*": "Ir to 4 Ir; C to 1 Ir (×2)", "CpH*": "C to 1 Ir (×4)"}, "at_the_top": {"bonds_to_the_slab_Å": {"C12–Ir(s)": [2.17], "C14–Ir(s)": [2.08], "C16–Ir(s)": [2.28], "H22–Ir(s)": [1.8, 1.84]}, "own_bonds_Å": {"Ir1–C2": 2.09, "Ir1–C5": 2.17, "C2–C5": 1.45, "Ir1–C7": 2.16, "C5–C7": 1.42, "Ir1–C9": 2.08, "C7–C9": 1.45, "C12–C14": 1.5, "Ir1–C16": 2.45, "C14–C16": 1.5, "Ir1–C18": 2.19, "C16–C18": 1.48, "Ir1–C20": 2.33, "C12–C20": 1.48, "C18–C20": 1.44}, "bader_charge_e": -0.01, "bader_charges_e": {"Ir1": 0.48, "C2": -0.08, "C5": -0.08, "C7": -0.07, "C9": -0.06, "C12": -0.11, "C14": -0.13, "C16": -0.2, "C18": -0.16, "C20": -0.14}, "work_function_eV": {"clean": 5.81, "with_it": 4.51}, "d_band_centre_of_the_bonded_atoms_when_clean_eV": -2.03, "largest_move_of_a_slab_atom_Å": 0.11, "wavenumbers_cm-1": "7i 23 32 51 67 87 99 149 160 243 301 333 363 409 430 445 474 495 567 593 652 715 756 764 783 795 804 823 839 846 866 868 909 921 931 934 976 981 997 999 1018 1033 1049 1140 1166 1192 1213 1246 1296 1336 1357 1393 1422 1443 1456 2994 2995 3030 3038 3065 3066 3068 3080 3091 3099 3115"}}, "notes": ["Ir(CH2CHCHCH2)(Cp)* is taken as it lands from the gas, with no full bond from its Ir to the slab. A form with one may be much lower, and may be the one in which it lands on another face.", "Whatever has over nine atoms other than H is in a wider cell than the rest. Each energy is taken against its own cell's clean slab."], "run_times": ["a search for a fragment's poses with the learned potential PET-MAD (146 atoms): 1,692 s on 16 vCPUs (AMD EPYC).", "a search for a step's saddles with the learned potential PET-MAD (147 atoms): 6,563 s on 16 vCPUs (AMD EPYC).", "rev-vdW-DF2 search for a saddle and its ends in our DFT code, with the learned potential PET-MAD choosing the steps (147 atoms): 11,435 s on 16 vCPUs (AMD EPYC).", "rev-vdW-DF2 relaxation of a slab in our DFT code (125 atoms): 186 s on 16 vCPUs (Intel Xeon).", "a run of our DFT code that needed more memory, 2 runs (125 to 147 atoms): 365 to 698 s each on 16 vCPUs (Intel Xeon).", "rev-vdW-DF2 single point on a slab in our DFT code, with a search for lower electronic states, 2 runs (125 to 147 atoms): 468 to 1,316 s each on 32 vCPUs (AMD EPYC, Intel Xeon).", "r²SCAN+rVV10 single point on a slab in our DFT code, with a search for lower electronic states, 2 runs (125 to 147 atoms): 524 to 604 s each on 16 vCPUs (AMD EPYC).", "optB88-vdW single point on a slab in our DFT code, with a search for lower electronic states, 2 runs (125 to 147 atoms): 178 to 213 s each on 16 vCPUs (AMD EPYC).", "RPBE single point on a slab in our DFT code, with a search for lower electronic states, 2 runs (125 to 147 atoms): 165 to 194 s each on 16 vCPUs (AMD EPYC).", "rev-vdW-DF2 single point on a slab in our DFT code, with a search for lower electronic states (125 atoms): 92 s on 16 vCPUs (AMD EPYC).", "searches for saddles and their ends with a learned potential, and not DFT (147 atoms): 14 s on one shared H100.", "rev-vdW-DF2 relaxation of a held top in our DFT code, with the learned potential PET-MAD choosing the steps (147 atoms): 402 s on 16 vCPUs (Intel Xeon).", "rev-vdW-DF2 force constants of an adsorbate by finite differences in our DFT code, 4 runs (147 atoms): 1,361 to 2,854 s each on 16 vCPUs (AMD EPYC, Intel Xeon)."]}